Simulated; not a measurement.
{"formula": "Sc4Bi2SbSe", "space_group": "P2/m", "property": "Mössbauer parameters", "of": {"nucleus": "121Sb"}, "method": {"name": "r²SCAN+rVV10", "program": "dft", "known_error": "In our tests its isomer shifts missed 16 measured ones by 0.5 mm/s on average, and its quadrupole couplings missed 83 measured ones of various elements, three of them Sb's, by 10% in the median."}, "notes": ["The parameters are for atoms at rest. Velocities are for the γ ray of 37.13 keV. The coupling is eQVzz, for the ground level's tabulated quadrupole moment Q of −543 mb (Stone, IAEA, INDC(NDS)-0833, 2021).", "The isomer shift is against InSb, from the density at the nucleus by a straight line that is fitted to the measured shifts of 16 sites. In our tests that line put InSb itself at +0.47 mm/s, and not at zero. How well it ranks similar crystals hasn't been tested.", "Spin–orbit coupling is left out, which can move the gradients at and beside Bi and Sb. In our tests it moved some heavy elements' by next to nothing, and Bi's in Bi₂Se₃ by over half."], "structure": {"cell": {"a": 7.126, "b": 4.109, "c": 7.146, "beta": 109.3}, "sites": [["Sc", "2m", 0.2516, 0, 0.7387], ["Sc", "2n", 0.259, 0.5, 0.2636], ["Bi", "1a", 0, 0, 0], ["Bi", "1e", 0.5, 0.5, 0], ["Sb", "1f", 0, 0.5, 0.5], ["Se", "1g", 0.5, 0, 0.5]], "relaxed_in": "r²SCAN+rVV10", "starting_structure": "a calculated one from the Alexandria database"}, "values": {"sites": {"Sb": {"isomer_shift_mm_per_s": 1.52, "quadrupole_coupling_mm_per_s": -0.3, "Vzz_1e21_V_per_m2": 0.69, "asymmetry": 0.71, "Vzz_axis": "along a"}}}, "ground_state": {"method": "r²SCAN+rVV10", "program": "dft", "energy_above_hull_meV_per_atom": 34, "magnetic_order": "none"}, "notes_on_the_results": {"notes": ["By Löwdin's projections, Sb's valence shell holds 1.58 s and 4.12 p electrons, of which the p orbital along the axis of Vzz holds 1.38 electrons, and the two across it 1.37 each on average. These counts move charge from anions to cations, so they compare only between sites with like neighbours, and to about 0.03 electron. In our tests an imbalance of under 0.2 electron followed the gradient poorly. In a few test crystals an s electron was worth about −19 mm/s of shift, and a p electron +1."]}, "run_times": {"this_property": ["r²SCAN+rVV10 single point with electric field gradients, 2 runs (8 atoms): 13 s (960 k-points) and 47 s (1,920 k-points) on 16 vCPUs (AMD EPYC).", "r²SCAN+rVV10 single point (8 atoms, 420 k-points): 16 s on 16 vCPUs (AMD EPYC).", "Together these used 20 vCPU-minutes."]}}